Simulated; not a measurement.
{"formula": "Ba3Si2B6O16", "space_group": "P-1", "property": "vacancy", "of": {"defect": "Ba vacancy", "site": ["Ba", "1a", 0, 0, 0], "charge": 0}, "method": {"name": "r²SCAN supercell, relaxed in a fixed cell", "program": "dft", "known_error": "In 25 pure metals the vacancy's energy was 0.3 eV from the measured one on average and up to 1.1 eV off, and five vacancies other than O's in compounds with a gap were 0.2 to 1.1 eV too low; no alloy or metallic compound was checked, and of magnetic compounds only two oxides, whose O vacancies were 0.3 and 0.9 eV too high."}, "notes": ["It is in a supercell of 108 atoms that repeats every 10.6 Å.", "In the compound the chemical potential of Ba is at most its element's, and wherever it is lower, the vacancy costs less by as much.", "Only the neutral defect was calculated, though in a crystal with a gap a charged one may cost less.", "An element's sites are numbered in the order in which the structure lists them.", "The remaining notes are on the crystal's structure and ground state.", "The gap in r²SCAN is typically 20 to 30% too narrow, by our tests."], "caution": "Some of these results are doubtful; see the notes after them.", "values": {"formation_energy_with_its_atom_put_in_its_element_eV": 10.82, "the_same_with_no_atom_moved_eV": 11.39, "element_as": "bcc Ba (space group Im-3m)", "change_of_net_moment_muB": 2.0}, "structure": {"cell": {"a": 5.032, "b": 7.572, "c": 8.547, "alpha": 77.17, "beta": 77.73, "gamma": 87.36}, "sites": [["Ba", "1a", 0, 0, 0], ["Ba", "2i", 0.1211, 0.5798, 0.7341], ["Si", "2i", 0.2589, 0.1738, 0.5595], ["B", "2i", 0.3167, 0.7597, 0.296], ["B", "2i", 0.469, 0.3047, 0.9755], ["B", "2i", 0.4787, 0.0916, 0.253], ["O", "2i", 0.0287, 0.7267, 0.3888], ["O", "2i", 0.2003, 0.3242, 0.9943], ["O", "2i", 0.2786, 0.972, 0.6724], ["O", "2i", 0.2847, 0.1783, 0.3665], ["O", "2i", 0.3551, 0.6391, 0.1784], ["O", "2i", 0.3655, 0.9451, 0.2048], ["O", "2i", 0.4041, 0.7715, 0.8954], ["O", "2i", 0.4987, 0.7057, 0.4147]], "relaxed_in": "r²SCAN", "starting_structure": "a measured one from the Crystallography Open Database"}, "ground_state": {"method": "r²SCAN", "program": "dft", "energy_above_hull_meV_per_atom": 0, "magnetic_order": "none"}, "notes_on_the_results": {"notes": ["Of the sites that DFT relaxed, the cheapest is Ba1.", "Relaxing moves the nearest atoms: 8 O by between 0.01 Å inwards and 0.20 Å outwards; 2 B by 0.03 Å inwards.", "The crystal's gap in r²SCAN is 6.25 eV, and the vacancy leaves 2.0 empty states about 0.1 eV above the valence band. Its filled levels lie up to about 0.1 eV above the valence band.", "Many real oxides, nitrides and halides trap a hole on one or two anions beside a cation's vacancy, and a functional without exact exchange tends to spread it. So such a vacancy's empty levels may lie much deeper in the gap, and nothing here shows that it is a shallow acceptor.", "A learned potential (PET-OMat) gave DFT its first guesses, and found no other low minimum by pushing the atoms around this vacancy. Eight further starting structures for DFT had a new bond between two of the vacancy's anions. Those gave no clearly lower form. Also relaxed: Ba2 from its first guess, 0.56 eV higher (its largest move is O's 0.22 Å); Ba1 from a starting structure with bonded anions, 1.33 eV higher (its largest move is O's 0.76 Å and its shortest new contact is O–O at 1.50 Å); Ba1 from a starting structure with bonded anions, 1.48 eV higher (its largest move is O's 0.63 Å and its shortest new contact is O–O at 1.57 Å); Ba2 from a starting structure with bonded anions, 1.72 eV higher; Ba1 from a starting structure with bonded anions, 2.18 eV higher; Ba2 from a starting structure with bonded anions, 2.58 eV higher; Ba2 from a starting structure with bonded anions, 3.21 eV higher."]}, "run_times": {"this_property": ["The learned potential PET-OMat, relaxations of a supercell with a vacancy (107 atoms, 2 defect positions): 2.0 min on 16 vCPUs (AMD EPYC).", "r²SCAN relaxation in a fixed cell, 14 runs (8 k-points): from 33 s (108 atoms, 6 steps) to 2.4 min (107 atoms, spin-polarised, 9 steps) on 16 vCPUs (AMD EPYC), summing to 18 min.", "r²SCAN single point, 31 runs: from 13 s (27 atoms, 72 k-points) to 99 s (107 atoms, 8 k-points, spin-polarised) on 16 vCPUs (AMD EPYC), summing to 28 min.", "r²SCAN single point (27 atoms, 32 k-points): 18 s on 4 vCPUs (AMD EPYC).", "Together these used 13 vCPU-hours.", "Its runs, timed or not, include those on the perfect crystal, but not any shared ones behind its element's energy."]}}